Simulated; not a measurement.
{"formula": "K2ReH9", "space_group": "P-62m", "property": "relaxed structure and ground state", "method": {"name": "r²SCAN", "program": "ABINIT 10.8.3", "in_general": "The crystal is relaxed with density functional theory in ABINIT, a plane-wave PAW code, using r²SCAN, a meta-GGA functional, with spin. DFT starts from a learned potential's guess (PET-MAD or PET-OMat) where that lies near the starting structure, and from the starting structure too where the guess goes far. A few collinear magnetic orders are tried wherever a moment survives, and the relaxation keeps the starting symmetry unless such an order lowers it. All this is at 0 K, for perfectly ordered crystals, without zero-point energy, spin–orbit coupling, a Hubbard U or long-range dispersion forces. ABINIT's PAW files are the JTH set, which was made with PBE."}, "structure": {"cell": {"a": 9.528, "c": 5.521}, "sites": [["K", "3f", 0.408, 0, 0], ["K", "3g", 0.7368, 0, 0.5], ["Re", "1a", 0, 0, 0], ["Re", "2d", "1/3", "2/3", 0.5], ["H", "3f", 0.8244, 0, 0], ["H", "6i", 0.1266, 0, 0.2159], ["H", "6k", 0.1436, 0.5105, 0.5], ["H", "12l", 0.2232, 0.6909, 0.2785]], "relaxed_in": "r²SCAN", "starting_structure": "a measured one from the Crystallography Open Database", "before_relaxation": {"space_group": "P-62m", "cell": {"a": 9.599, "c": 5.549}, "sites": [["K", "3f", 0.4124, 0, 0], ["K", "3g", 0.7373, 0, 0.5], ["Re", "1a", 0, 0, 0], ["Re", "2d", "1/3", "2/3", 0.5], ["H", "3f", 0.825, 0, 0], ["H", "6i", 0.1288, 0, 0.2077], ["H", "6k", 0.1442, 0.5127, 0.5], ["H", "12l", 0.2238, 0.6916, 0.2805]]}}, "values": {"volume_Å3_per_atom": 12.06, "density_g_per_cm3": 3.14, "formation_energy_eV_per_atom": -0.325, "band_gap_eV": 5.67, "least_direct_gap_eV": 5.75, "magnetic_order": "none"}, "measured": ["Measured at an unlisted temperature: a = 9.599 Å and c = 5.549 Å (Bronger et al., Zeitschrift für anorganische und allgemeine Chemie 625, 1143, 1999; COD 1520899). The relaxed volume is 2.0% smaller. In the measured cell, the relaxed fractional coordinates put every atom within 0.05 Å of its measured place."], "notes_on_the_results": {"notes": ["Relaxed K₂ReH₉: space group P-62m, 36 atoms in the primitive cell, 12.06 Å³ per atom, 3.14 g/cm³", "Neighbours: K1 has 14 H at 2.90 to 3.02 Å. K2 has 14 H at 2.67 to 3.09 Å. Re1 and Re2 have 9 H at 1.67 to 1.70 Å [ReH₉ tricapped trigonal prism]. H1 has 1 Re at 1.67 Å and 2 K at 2.88 Å. H2 and H4 have 1 Re at 1.70 Å and 3 K at 2.67 to 2.99 Å. H3 has 1 Re at 1.67 Å and 4 K (2 at 3.02, 1 at 3.08 and 1 at 3.09 Å). The shortest K–Re distance is 3.56 Å.", "Formation energy: −0.325 eV per atom, from bcc K (space group Im-3m), hcp Re (space group P6_3/mmc) and H₂ molecules.", "Magnetism: no moments survive from a start with parallel spins.", "Band gap (r²SCAN): 5.67 eV, indirect, from L to K. The least direct gap is 5.75 eV, at H."]}, "run_times": {"this_calculation": ["The learned potential PET-MAD, first guess at the structure, which DFT may not use (36 atoms): 11 s on 4 vCPUs (AMD EPYC).", "ABINIT, r²SCAN single point, 2 runs (36 atoms): 5.9 min (96 k-points) and 7.3 min (16 k-points, spin-polarised, light settings) on 16 vCPUs (AMD EPYC).", "The learned potential PET-OMat, finite-difference Hessian to precondition DFT's relaxation (36 atoms): 11 s on 4 vCPUs (AMD EPYC).", "ABINIT, r²SCAN relaxation (36 atoms, 16 k-points, 3 steps): 11 min on 16 vCPUs (AMD EPYC).", "ABINIT, r²SCAN single point with band energies (36 atoms, 36 k-points, bands at 80 k-points): 11 min on 16 vCPUs (AMD EPYC).", "Together these used 9.6 vCPU-hours."]}}